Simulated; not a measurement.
{"formula": "La4ZnIn3", "space_group": "P4/mmm", "property": "surface energy and work function", "of": {"face": "(1 0 0)", "terminations": ["ZnIn3, with 4 La at 1.92 Å beneath it as cut", "4 La, with ZnIn3 at 1.92 Å beneath it as cut"]}, "method": {"name": "r²SCAN on a slab", "program": "dft", "known_error": "In our r²SCAN tests, work functions were 0.2 eV too low on average and up to 0.7 (37 faces of 16 crystals), and five elements' mean surface energies within 21% of measurement; compounds' are untested."}, "notes": ["The surface stress is rough: in our test on one face of a metal, it went from 0.8 to 1.9 N/m with the mesh and the thickness.", "The cut breaks 19.3 La–In (3.42 to 3.45 Å), 6.4 La–La (3.84 Å) and 6.4 La–Zn (3.24 Å) bonds per nm², for the two new faces together.", "The slab's two sides differ, so its energy and stress are their means, and any pair of numbers is in the order of the terminations.", "The slab is bare and stoichiometric. A learned potential (PET-OMat) chose its cut and starting positions, from which r²SCAN relaxed it, with its middle held. A reconstruction may have been missed, and no other thickness was tried."], "values": {"mean_surface_energy_J_per_m2": 1.11, "work_function_eV": [4.16, 2.9], "mean_tensile_surface_stress_averaged_over_directions_N_per_m": 0.7, "outer_atoms_move_out_from_slab_middle_A": [{"Zn": -0.02, "In": -0.19}, {"La": -0.12}]}, "structure": {"cell": {"a": 3.839, "c": 16.189}, "sites": [["La", "2g", 0, 0, 0.1095], ["La", "2g", 0, 0, 0.3698], ["Zn", "1c", 0.5, 0.5, 0], ["In", "1d", 0.5, 0.5, 0.5], ["In", "2h", 0.5, 0.5, 0.2378]], "relaxed_in": "r²SCAN", "starting_structure": "a calculated one from the Alexandria database", "slab": {"atoms": 24, "thickness_A": 11.5, "surface_cell": {"a": 3.84, "b": 16.19, "gamma": 90.0}}}, "ground_state": {"method": "r²SCAN", "program": "dft", "energy_above_hull_meV_per_atom": 18, "magnetic_order": "none"}, "notes_on_the_results": {"notes": ["Another cut of this face gives 1.07 J/m², as the mean of its two sides.", "Another cut of this face gives 1.16 J/m²."]}, "run_times": {"this_property": ["The learned potential PET-OMat, first guess at the structure, which DFT may not use (8 atoms): 8 s on 4 vCPUs (AMD EPYC).", "The learned potential PET-OMat, screening and relaxations of candidate slabs, 3 runs (at most 112 atoms): from 32 s (1 face) to 5.5 min (15 faces) on 16 vCPUs (AMD EPYC), summing to 6.8 min.", "r²SCAN relaxation in a fixed cell, 6 runs (cell with vacuum): from 13 s (8 atoms, 100 k-points, 4 steps) to 1.8 min (24 atoms, 30 k-points, 5 steps) on 16 vCPUs (Intel Xeon), summing to 5.5 min.", "r²SCAN single point, 6 runs: from 10 s (8 atoms, 1,125 k-points) to 2.2 min (24 atoms, 60 k-points, cell with vacuum) on 16 vCPUs (Intel Xeon), summing to 7.2 min.", "r²SCAN single point, 3 runs (8 atoms): from 41 s (225 k-points, cell with vacuum) to 1.7 min (960 k-points) on 4 vCPUs (Intel Xeon), summing to 3.1 min.", "Together these used 5.4 vCPU-hours.", "These runs were for 6 cuts of its faces together."]}}